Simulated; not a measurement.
{"step": "CHC(O)CO* → CHC(C)O* + O*", "face": "Ir(100)", "about": "Part of a network of reactions for the thermal atomic layer deposition of Ir on itself. The slab was cut from the crystal at rev-vdW-DF2's lattice (a = 3.859 Å), and is 7.7 Å thick, with its lowest 60% of atoms held. In rev-vdW-DF2 its surface energy is 22% above that of the lowest face that was tried, (111). In rev-vdW-DF2's tests of this slab with Cl, CO and an adatom, a finer k-mesh than the energies' moved an energy of adsorption by up to 0.009 eV (0.5%), a wider cell (where the site was the same) by 0.02 eV (0.9%), and more held layers by 0.06 eV (3.3%), where the percentages are of those energies' mean size. This face is as it was cut. A real clean Ir(100) takes on a denser, nearly hexagonal top layer, which many adsorbates undo, and which wasn't calculated.", "method": "Plane-wave PAW DFT in our DFT code. rev-vdW-DF2 made the structures and vibrations, from starts that learned potentials proposed, and r²SCAN+rVV10, optB88-vdW and RPBE are single points on those structures. optB88-vdW is close kin to rev-vdW-DF2, so their agreement shows little, and RPBE has no dispersion, so it binds large fragments too weakly. A star marks what is adsorbed. Each fragment is alone in its cell on a clean face, where a film that grows is crowded and rough. Energies are electronic, with no zero-point energy unless they say so. The slab is Ir80, with its lowest 48 atoms held, in a cell of 1.19 nm² by 25 Å, with a dipole correction. Its k-mesh is 2×2 shifted for structures and 3×3 shifted for energies, which are extrapolated from a Gaussian smearing of 0.2 eV. Each energy had a search for lower electronic states. rev-vdW-DF2's also tested for a magnet, and the other methods have spin only where it found one. Wavenumbers are with the slab held still, so by the reduced mass the stretch of a bond to one of its atoms is too low, by up to about half where that atom is much the lighter. Reactants and products are each at their lowest found, and apart, from runs that aren't among those timed here. Atoms count as bonded within 1.22 times the sum of their covalent radii plus 0.1 Å, and hollows of different stacking aren't told apart.", "search": "The learned potential PET-MAD began 18 scans and 40 guesses with the bonds half made, and refined the lowest, which it also tried at 24 other places. Another learned potential climbed from 32 copies of the lowest tops. DFT tried 2 of the lowest paths, and a lower one may exist. Moves between sites and conformers are taken to be faster than the step. One calculator jumped between all these structures, which is the likely cause of any warning on its trajectory's energy.", "known_errors": ["Against 15 barriers of small molecules on Ru, Rh, Ir and NiAl, derived from measurements (three are those of functionals that match molecular beams, one of them RPBE), the mean absolute error was 0.41 eV (46% of the mean size) in rev-vdW-DF2, 0.50 (55%) in r²SCAN+rVV10, 0.35 (39%) in optB88-vdW and 0.16 (18%) in RPBE. On average rev-vdW-DF2 put the 7 from the gas 0.56 eV (77%) too low, the 5 splittings on the surface 0.29 eV (31%) too low and the 3 recombinations 0.28 eV (22%) too high. In rev-vdW-DF2, 29 differences between them of over 0.2 eV (0.87 on average) were 58% off, and 86% had the right sign. So rev-vdW-DF2 missed our pass mark (0.2 eV and 25%, with differences under 50% off and 85% right in sign). RPBE met it. Trends between faces are barely tested. No measured case had a halogen, a precursor or a large ligand, or was on Mo or a silicide.", "A random 162 steps were searched again on PET-MAD alone, about three times as hard and from another seed. In rev-vdW-DF2 its top was over 0.1 eV lower (about 14% of a typical barrier) in 24, and that much higher in 11. Only 10 of the lower ones were converged saddles that lead to the products, and those were at most 0.5 eV lower.", "As a test of the program alone, VASP made r²SCAN+rVV10 single points on the same structures for 1099 steps of smaller fragments without spin. Its barriers differed from our DFT code's by a mean 0.004 eV (0.6% of their mean size), and by at most 0.03."], "outcome": "The top is a saddle that was converged on DFT's forces, with a negative curvature along its mode. DFT relaxations from its two sides gave the structures before and after it. Those could stop at 0.05 eV/Å, so either may be a shelf and no true minimum.", "top_above_the_reactants_eV": {"rev-vdW-DF2": 0.83, "r²SCAN+rVV10": 0.9, "optB88-vdW": 0.81, "RPBE": 0.92, "range": "0.11 eV, 13% of their mean size (0.09 eV without RPBE)"}, "reaction_energy_eV": {"rev-vdW-DF2": -0.02, "r²SCAN+rVV10": -0.07, "optB88-vdW": -0.06, "RPBE": 0.0, "range": "0.07 eV, of values near zero (0.05 eV without RPBE)", "signs": "too near zero to tell"}, "rates": {"about": "By transition-state theory, at kT/h over the highest in free energy of the top and the two sides, with no tunnelling, diffusion or count of equivalent paths. Where two fragments meet, a constant is per site, and is to be multiplied by both coverages. The adsorbate's atoms vibrate harmonically on a rigid slab, with imaginary modes and those under 50 cm⁻¹ raised to that, which understates the entropy of what is loosely bound.", "°C": [200, 300, 400], "forward": {"rev-vdW-DF2_zero_point_change_to_the_top_eV": -0.04, "rev-vdW-DF2_prefactor_over_the_top_at_300_°C_per_s": "3.5e+12", "log10_rate_constant_per_s": {"rev-vdW-DF2": [4.1, 5.6, 6.6], "r²SCAN+rVV10": [3.3, 4.9, 6.1], "optB88-vdW": [4.3, 5.7, 6.8], "RPBE": [3.1, 4.8, 5.9], "range": [1.2, 0.9, 0.9], "range_without_RPBE": [1.0, 0.8, 0.7]}}, "backward": {"rev-vdW-DF2_zero_point_change_to_the_top_eV": -0.03, "rev-vdW-DF2_prefactor_over_the_top_at_300_°C_per_s": "4.5e+12", "log10_rate_constant_per_s": {"rev-vdW-DF2": [3.9, 5.4, 6.5], "r²SCAN+rVV10": [2.6, 4.4, 5.6], "optB88-vdW": [3.7, 5.3, 6.4], "RPBE": [3.1, 4.8, 6.0], "range": [1.3, 1.0, 0.9], "range_without_RPBE": [1.3, 1.0, 0.9]}}}, "in_rev-vdW-DF2": {"apart": {"CHC(O)CO*": "C to 2 Ir (×2); O to 1 Ir; C to 1 Ir", "CHC(C)O*": "C to 2 Ir (×2)", "O*": "O to 2 Ir"}, "along_the_path": {"before": {"eV_against_the_top_on_the_structures_mesh": -0.67, "parting_C5–O6_Å": 1.34, "bonded": "C to 2 Ir (×2)"}, "top": {"eV_against_the_top_on_the_structures_mesh": 0.0, "parting_C5–O6_Å": 1.94, "bonded": "C to 2 Ir (×2); O to 2 Ir"}, "after": {"eV_against_the_top_on_the_structures_mesh": -0.9, "parting_C5–O6_Å": 3.14, "bonded": "C to 2 Ir (×2); O to 2 Ir"}}, "at_the_top": {"bonds_to_the_slab_Å": {"C1–Ir(s)": [2.1, 2.1], "C5–Ir(s)": [1.95, 1.95], "O6–Ir(s)": [2.04, 2.04]}, "own_bonds_Å": {"C1–H2": 1.1, "C1–C3": 1.53, "C3–O4": 1.21, "C3–C5": 1.52}, "bader_charge_e": -1.09, "bader_charges_e": {"C1": -0.28, "H2": 0.09, "C3": 1.02, "O4": -1.04, "C5": -0.18, "O6": -0.69}, "work_function_eV": {"clean": 5.81, "with_it": 6.24}, "d_band_centre_of_the_bonded_atoms_when_clean_eV": -2.02, "largest_move_of_a_slab_atom_Å": 0.12, "wavenumbers_cm-1": "385i 68 186 308 325 338 358 439 544 573 672 676 788 846 893 1123 1668 2966", "structure_Å": "C1 0.00 0.00 1.65; H2 0.00 -0.78 2.43; C3 0.00 1.37 2.34; O4 0.00 1.52 3.54; C5 0.00 2.48 1.29; O6 0.00 4.41 1.48; Ir(s) -1.35 -0.41 0.09; Ir(s) 1.35 -0.41 0.09; Ir(s) -1.48 2.31 0.03; Ir(s) 1.48 2.31 0.03; Ir(s) -1.39 5.00 0.10; Ir(s) 1.39 5.00 0.10"}}, "run_times": ["a search for a fragment's poses with the learned potential PET-MAD (86 atoms): 683 s on 16 vCPUs (AMD EPYC).", "a search for a step's saddles with the learned potential PET-MAD (86 atoms): 522 s on 16 vCPUs (AMD EPYC).", "rev-vdW-DF2 search for a saddle and its ends in our DFT code, with the learned potential PET-MAD choosing the steps (86 atoms): 936 s on 16 vCPUs (AMD EPYC).", "rev-vdW-DF2 relaxation of a slab in our DFT code (80 atoms): 58 s on 16 vCPUs (Intel Xeon).", "rev-vdW-DF2 single point on a slab in our DFT code, with a search for lower electronic states, 3 runs (80 to 86 atoms): 29 to 770 s each on 16 vCPUs (AMD EPYC, Intel Xeon).", "r²SCAN+rVV10 single point on a slab in our DFT code, with a search for lower electronic states, 2 runs (80 to 86 atoms): 193 to 269 s each on 16 vCPUs (AMD EPYC).", "optB88-vdW single point on a slab in our DFT code, with a search for lower electronic states, 2 runs (80 to 86 atoms): 49 to 236 s each on 16 vCPUs (AMD EPYC, Intel Xeon).", "RPBE single point on a slab in our DFT code, with a search for lower electronic states, 2 runs (80 to 86 atoms): 56 to 196 s each on 16 vCPUs (AMD EPYC, Intel Xeon).", "searches for saddles and their ends with a learned potential, and not DFT (86 atoms): 10 s on one shared H100.", "rev-vdW-DF2 force constants of an adsorbate by finite differences in our DFT code (86 atoms): 1,020 s on 16 vCPUs (Intel Xeon)."]}